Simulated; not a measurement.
{"formula": "Ta6O13(TeO3)2", "space_group": "P6_3/m", "property": "point defect", "of": {"defect": "Cl on O's site", "site": ["O", "12i", 0.057, 0.6324, 0.561]}, "method": {"name": "r²SCAN+rVV10 supercell at one k-point, searched from several starting structures in PBEsol, relaxed in VASP, given its energies by single points in our DFT code, corrected for its size, and set against HSE06's band edges", "program": "VASP 6.6.1 for the supercells' structures, with our DFT code for their energies, our DFT code for the band edges and the permittivity, and pydefect 0.10.1 for the correction", "known_error": "Twenty donors' levels were 0.15 eV from measured ones on average, but the seven deeper than 0.1 eV were 0.4 off and the worst 1.4; formation energies were 0.5 eV off for Schottky and Frenkel pairs, nearly all in halides, and a like calculation of neutral oxygen vacancies was 0.8 eV off. All those tests but the oxygen vacancies' had VASP's energies for the supercells, and not our DFT code's. The cells weren't relaxed again in our DFT code, which would usually change the energies only slightly. A capture's relaxation and emission peak are more sensitive to that."}, "notes": ["Only the nearest neighbours are listed, so longer bonds may be left out. In such a compound of Ta, HSE06's gap may be too wide as well as too narrow, and the levels' depths err with it. The edges' error also passes into the formation energies of charged states, and of those with a shallow or localised carrier.", "The remaining notes are on the crystal's structure and ground state.", "In a wide-gap oxide of Ti, V, Nb, Ta, Mo or W, the gap in r²SCAN+rVV10 is typically 0 to 15% below the measured edge of absorption, by our tests."], "structure": {"cell": {"a": 6.228, "c": 20.575}, "sites": [["Ta", "12i", 0.0015, 0.3615, 0.1588], ["Te", "4f", "1/3", "2/3", 0.5123], ["O", "4f", "1/3", "2/3", 0.1384], ["O", "4f", "1/3", "2/3", 0.6672], ["O", "6h", 0.036, 0.415, 0.25], ["O", "12i", 0.0007, 0.7536, 0.1567], ["O", "12i", 0.057, 0.6324, 0.561]], "relaxed_in": "r²SCAN+rVV10", "starting_structure": "a guess, made by putting other elements into another crystal's structure, and relaxing or resizing it with learned potentials"}, "values": {"host_band_gap_eV": 4.33, "stable_charges": [1, -1], "transition_levels": [{"charges": "+1/-1", "above_valence_band_eV": 3.06, "below_conduction_band_eV": 1.27}], "formation_energy_with_fermi_level_at_valence_band_top_eV": {"+1": -1.4, "0": 1.93, "-1": 4.72}, "formation_energy_with_fermi_level_in_mid_gap_eV": 0.76, "growth_for_these_energies": {"favours_the_defect": "most", "chemical_potentials_from_elements_at_0_K_eV": {"Cl": -1.2, "O": -1.74}, "in_equilibrium_with": ["Cl₂ gas at 1000 K and 1 bar", "elemental Te", "solid Ta₂O₅ (structure by analogy)"]}, "capture_of_a_carrier": {"charge_before": -1, "captures": "hole", "zero_phonon_line_eV": 2.8, "relaxation_energy_eV": null, "mean_phonon_energy_meV": null, "huang_rhys_factor": null, "classical_barrier_to_nonradiative_capture_eV": null, "emission_peak_if_radiative_eV": null, "emission_width_at_300_K_eV": null}}, "ground_state": {"method": "r²SCAN+rVV10", "program": "our DFT code", "energy_above_hull_meV_per_atom": 0, "magnetic_order": "none"}, "notes_on_the_results": {"notes": ["Charges from +1 to −1 were calculated, in a supercell of 162 atoms whose images lie 10.8 Å apart. There, at one mean-value k-point, away from Γ, VASP relaxed 14 defect structures with PBEsol, and then, with r²SCAN+rVV10, the best at each charge that the defect held. A relaxation stops, often at its first step in the second functional, once it is predicted to gain under 4 meV more in the first or 8 meV in the second, and that gain is counted. One that runs out of steps may have up to 50 meV left. The size correction (after Kumagai and Oba) uses a static permittivity of 25 to 31 by axis. Of three sites it is on the one that is lowest at a charge of +1, by 1.23 and 2.76 eV in PBEsol. Its other charges were started only there, and on another site its levels may differ. Of the five sites that O has, only three were calculated.", "Aligned by the mean electrostatic potential, HSE06's valence-band top lies 0.56 eV below r²SCAN+rVV10's, and its conduction-band bottom 0.33 eV above r²SCAN+rVV10's, whose gap is 3.44 eV with the supercell's settings. These values leave out spin–orbit coupling, which narrows the ground state's gap by 0.05 eV. Unless it is said below, a deep level stays put while those edges move, so its depth changes by that edge's shift.", "The formation energies and levels are from single points in our DFT code with r²SCAN+rVV10, at the same k-point, on the structures that VASP relaxed: the perfect cell's and the defect's at charges of +1, 0 and −1. The elements' energies are our DFT code's too, as the chemical potentials are. The structures, the spins, the orbitals that decide which states count and the relaxation that follows a capture are VASP's. So are r²SCAN's own gap and band edges above, and the energy by which the perfect crystal traps a carrier, which therefore compares only roughly with the energies here.", "The level (+1/−1) takes more than one electron at once (negative U), and there the charge 0 lies 0.27 eV higher.", "At a charge of +1, it has 1 Ta at 2.65 Å, 2 Te at 2.73 to 2.85 Å and 8 O at 2.84 to 3.20 Å, where O had 2 Te at 1.91 to 2.67 Å, 1 Ta at 2.05 Å and 6 O at 2.72 to 3.07 Å, and lies 1.0 Å off the site. At a charge of −1, it has 2 Te at 2.77 to 3.00 Å, 1 Ta at 2.97 Å and 6 O at 2.97 to 3.23 Å, where O had 2 Te at 1.91 to 2.67 Å, 1 Ta at 2.05 Å and 2 O at 2.80 to 3.07 Å, and lies 1.8 Å off the site.", "At a charge of −1 the defect can capture a hole from the valence-band top, which frees 2.80 eV. The energy that the atoms then give to phonons is too sensitive to the small forces that were left on the initial structure, so it isn't given, and nor is what follows from it. Any error in HSE06's gap passes into these energies. This capture is at the level (0/−1), 2.80 eV above the valence-band top and 1.54 eV below the conduction-band bottom. That isn't among the levels above, since the state at a charge of 0 misses being stable by 0.27 eV where it comes nearest. In that state, with one unpaired electron and 57% of the atoms' spin on one Te, it has 1 Ta at 2.74 Å, 6 O at 2.87 to 3.21 Å and 2 Te at 2.89 Å, where O had 2 Te at 1.91 to 2.67 Å, 1 Ta at 2.05 Å and 3 O at 2.72 to 3.07 Å, and lies 1.4 Å off the site. The hole is taken from its band's edge, though by this method it first traps itself in this crystal, by 0.63 eV, which would lower the zero-phonon line by as much.", "Cl₂ and O₂ are taken as no richer than at 1000 K and 1 bar, and all else is at 0 K. With the Fermi level less than 1.40 eV above the valence-band top its energy is below zero, so it would form until it had pushed the Fermi level back."]}, "run_times": {"this_property": ["Our DFT code, r²SCAN single point, 2 runs (54 atoms): 13 s (32 k-points) and 17 s (72 k-points) on 16 vCPUs.", "Our DFT code, r²SCAN single point with band energies, 4 runs (54 atoms): from 15 s (50 k-points, bands at 4 k-points) to 25 s (32 k-points, bands at 25 k-points) on 16 vCPUs (AMD EPYC), summing to 86 s.", "Our DFT code, HSE06 single point with band energies (54 atoms, 9 k-points, bands at 3 k-points): 2.7 min on 32 vCPUs (AMD EPYC).", "Our DFT code, r²SCAN DFPT Γ-point phonons, permittivity and Born charges with their ground state (54 atoms, 32 k-points, further k-points of its own for the field's response): 5.2 min on 16 vCPUs (AMD EPYC).", "pydefect, finite-size charge corrections, 14 runs: 2 to 4 s each on 4 vCPUs, summing to 37 s.", "Our DFT code, r²SCAN+rVV10 single point, 3 runs (162 atoms, 1 k-point): from 64 s (charged cell) to 3.2 min on 4 vCPUs (Intel Xeon), summing to 5.5 min.", "Our DFT code, r²SCAN+rVV10 single point (162 atoms, 1 k-point, spin-polarised): 2.5 min on 16 vCPUs (Intel Xeon).", "Our DFT code, r²SCAN+rVV10 single point with band energies (54 atoms, 50 k-points, bands at 4 k-points): 2.8 min on 4 vCPUs (Intel Xeon).", "Its runs, timed or not, include those on the perfect crystal, and any on an element, but not those behind its hull of competing phases."]}}